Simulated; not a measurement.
{"formula": "MgAg3ZnGa", "space_group": "P2_1/m", "property": "plasma frequency and Fermi velocity", "method": {"name": "r²SCAN", "program": "The DFT code and BoltzTraP2 26.3.1", "known_error": "In our tests on 28 metals, its plasma frequencies missed the measured ones by 13% in the median and were mostly too high, most of all in the magnets Fe and FeSn, at 1.7 and 2.6 times the measured."}, "notes": ["BoltzTraP2 interpolated the bands from 5716 irreducible k-points. The sums over the Fermi surface are at 300 K, without spin–orbit coupling. The plasma frequency is Drude's, unscreened. All electrons are taken to have one mean free path λ, which isn't calculated. Correlations that make electrons heavier are left out."], "values": {"plasma_frequency_eV": 5.97, "rms_fermi_velocity_1e5_m_per_s": 9.48, "resistivity_times_mean_free_path_1e-16_ohm_m2": 14.1, "lowest_plasma_frequency_eV": 5.39, "highest_plasma_frequency_eV": 6.61, "resistivity_times_mean_free_path_along_best_axis_1e-16_ohm_m2": 12.5, "resistivity_times_mean_free_path_along_worst_axis_1e-16_ohm_m2": 16.9}, "structure": {"cell": {"a": 7.702, "b": 2.964, "c": 9.25, "beta": 104.79}, "sites": [["Mg", "2e", 0.0684, 0.25, 0.356], ["Ag", "2e", 0.2136, 0.25, 0.8519], ["Ag", "2e", 0.7161, 0.25, 0.3928], ["Ag", "2e", 0.855, 0.25, 0.8987], ["Zn", "2e", 0.4668, 0.25, 0.1166], ["Ga", "2e", 0.5926, 0.25, 0.6398]], "relaxed_in": "r²SCAN", "starting_structure": "a calculated one from the Alexandria database"}, "ground_state": {"method": "r²SCAN", "program": "dft", "energy_above_hull_meV_per_atom": 52, "magnetic_order": "none"}, "notes_on_the_results": {"notes": ["The plasma frequency is 6.61 eV at 17° from the normal to the ab plane, 5.84 along b and 5.39 at 17° from a, with a root mean square of 5.97. On their own k-mesh, these sums have 0.26 states per eV and atom at the Fermi level.", "The resistivity times λ is 12.5 × 10⁻¹⁶ Ω m² at 15° from the normal to the ab plane, 13.7 along b and 16.9 at 15° from a, with a harmonic mean of 14.1."]}, "run_times": {"this_property": ["r²SCAN single point with band energies, 15 runs (12 atoms, 220 k-points): from 11 s (bands at 105 k-points) to 76 s (bands at 992 k-points) on 16 vCPUs, summing to 7.4 min.", "BoltzTraP2, band interpolation and Boltzmann transport, 4 runs (12 atoms, 5 bands): from 10 s (105 irreducible k-points) to 30 s (1,984 irreducible k-points) on 4 vCPUs, summing to 68 s.", "BoltzTraP2, band interpolation and Boltzmann transport (12 atoms, 5 bands, 5,716 irreducible k-points): 78 s on 32 vCPUs (AMD EPYC).", "Together these used 2.8 vCPU-hours."]}}